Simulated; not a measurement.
{"formula": "Zr2FePdSb2", "space_group": "I-42d", "property": "infrared spectrum", "method": {"name": "r²SCAN, from the harmonic vibrations at Γ and the Born charges", "program": "dft", "known_error": "In our tests of r²SCAN on 200 measured infrared and Raman lines of 41 crystals, half of the frequencies were within 1.6% and nine in ten within 7%, soft ones worst, but no intensity was compared with a measurement."}, "notes": ["By symmetry, the optical modes are 2A1 + 4B1, seen in Raman spectra alone; 5B2 + 9E, seen in both Raman and infrared spectra; and 4A2, seen in neither.", "Only a few kinds of bond are examined in naming a mode's motion, so it may also stretch others.", "The lines are at their harmonic, transverse frequencies. Stability away from Γ wasn't calculated. Intensities are areas, averaged over directions and for a mole of the formula as it's written. A relative one has the largest as 100, and is null where symmetry forbids the line. Brackets give the direction of the field that is absorbed. Only the main shares of the kinetic energy are given.", "The values leave out spin–orbit coupling."], "caution": "The crystal's structure or ground state is in some doubt; see the notes after the results.", "values": {"infrared_active_lines": 14, "strongest_line_cm-1": 245, "its_intensity_km_per_mol": 1633, "total_intensity_km_per_mol": 3506, "highest_polar_longitudinal_frequency_cm-1": 288, "lines": [{"frequency_cm-1": 98, "symmetry": "A2", "relative_intensity": null, "raman_active": false, "kinetic_energy": "Sb 59%, Zr 41%"}, {"frequency_cm-1": 108, "symmetry": "B2 (∥ c)", "relative_intensity": 3, "raman_active": true, "kinetic_energy": "Sb 58%, Zr 39%"}, {"frequency_cm-1": 110, "symmetry": "A1", "relative_intensity": null, "raman_active": true, "kinetic_energy": "Sb 64%, Zr 36%"}, {"frequency_cm-1": 112, "symmetry": "A2", "relative_intensity": null, "raman_active": false, "kinetic_energy": "Sb 64%, Zr 36%"}, {"frequency_cm-1": 112, "symmetry": "E (⊥ c)", "relative_intensity": 0, "raman_active": true, "kinetic_energy": "Sb 63%, Zr 30%"}, {"frequency_cm-1": 116, "symmetry": "B1", "relative_intensity": null, "raman_active": true, "kinetic_energy": "Sb 62%, Zr 35%"}, {"frequency_cm-1": 135, "symmetry": "E (⊥ c)", "relative_intensity": 0, "raman_active": true, "kinetic_energy": "Pd 52%, Sb 39%"}, {"frequency_cm-1": 145, "symmetry": "B1", "relative_intensity": null, "raman_active": true, "kinetic_energy": "Pd 80%"}, {"frequency_cm-1": 146, "symmetry": "B2 (∥ c)", "relative_intensity": 2, "raman_active": true, "kinetic_energy": "Pd 59%, Zr 21%"}, {"frequency_cm-1": 151, "symmetry": "E (⊥ c)", "relative_intensity": 3, "raman_active": true, "kinetic_energy": "Pd 45%, Sb 34%, Zr 18%", "motion": "stretches Pd–Sb"}, {"frequency_cm-1": 169, "symmetry": "E (⊥ c)", "relative_intensity": 19, "raman_active": true, "kinetic_energy": "Zr 69%, Sb 16%"}, {"frequency_cm-1": 183, "symmetry": "E (⊥ c)", "relative_intensity": 0, "raman_active": true, "kinetic_energy": "Sb 42%, Pd 36%", "motion": "stretches Pd–Sb"}, {"frequency_cm-1": 192, "symmetry": "B2 (∥ c)", "relative_intensity": 0, "raman_active": true, "kinetic_energy": "Sb 51%, Zr 41%"}, {"frequency_cm-1": 195, "symmetry": "E (⊥ c)", "relative_intensity": 1, "raman_active": true, "kinetic_energy": "Zr 45%, Sb 27%, Fe 18%"}, {"frequency_cm-1": 211, "symmetry": "B2 (∥ c)", "relative_intensity": 38, "raman_active": true, "kinetic_energy": "Fe 50%, Sb 27%, Zr 21%", "motion": "stretches Fe–Sb"}, {"frequency_cm-1": 215, "symmetry": "A2", "relative_intensity": null, "raman_active": false, "kinetic_energy": "Zr 59%, Sb 41%"}, {"frequency_cm-1": 219, "symmetry": "E (⊥ c)", "relative_intensity": 9, "raman_active": true, "kinetic_energy": "Zr 37%, Fe 34%"}, {"frequency_cm-1": 223, "symmetry": "B1", "relative_intensity": null, "raman_active": true, "kinetic_energy": "Zr 49%, Sb 33%, Pd 16%"}, {"frequency_cm-1": 224, "symmetry": "E (⊥ c)", "relative_intensity": 8, "raman_active": true, "kinetic_energy": "Fe 39%, Zr 35%, Sb 19%", "motion": "stretches Fe–Sb"}, {"frequency_cm-1": 225, "symmetry": "B2 (∥ c)", "relative_intensity": 31, "raman_active": true, "kinetic_energy": "Zr 48%, Fe 21%, Pd 20%"}, {"frequency_cm-1": 232, "symmetry": "A2", "relative_intensity": null, "raman_active": false, "kinetic_energy": "Zr 63%, Sb 37%"}, {"frequency_cm-1": 233, "symmetry": "A1", "relative_intensity": null, "raman_active": true, "kinetic_energy": "Zr 64%, Sb 36%"}, {"frequency_cm-1": 245, "symmetry": "E (⊥ c)", "relative_intensity": 100, "raman_active": true, "kinetic_energy": "Fe 80%, Zr 16%", "motion": "stretches Fe–Sb"}, {"frequency_cm-1": 247, "symmetry": "B1", "relative_intensity": null, "raman_active": true, "kinetic_energy": "Fe 93%", "motion": "stretches Fe–Sb"}]}, "structure": {"cell": {"a": 6.241, "c": 12.358}, "sites": [["Zr", "8d", 0.2376, 0.25, 0.125], ["Fe", "4a", 0, 0, 0], ["Pd", "4b", 0, 0, 0.5], ["Sb", "8d", 0.7644, 0.25, 0.125]], "relaxed_in": "r²SCAN", "starting_structure": "a calculated one from the Open Quantum Materials Database"}, "ground_state": {"method": "r²SCAN", "program": "dft", "energy_above_hull_meV_per_atom": 0, "magnetic_order": "none"}, "notes_on_the_results": {"notes": ["The Born charges, as means over directions and each element's atoms, are 3.15 for Zr, −6.74 for Fe, −3.19 for Pd and 1.81 for Sb. A line's dipole needn't follow from the mean Born charges, since their principal values run from 2.26 to 4.19 for Zr.", "The remaining notes are on the crystal's structure and ground state.", "Without spin–orbit coupling, a narrow gap in r²SCAN of a compound of Sb, Te, Hg or Tl can be too wide as well as too narrow."]}, "run_times": {"this_property": ["r²SCAN DFPT Γ-point phonons, permittivity and Born charges with their ground state (12 atoms, 5×5×5 k-mesh, further k-points of its own for the field's response): 99 s on 16 vCPUs (Intel Xeon)."]}}